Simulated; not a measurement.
{"formula": "Zr6TiAl5", "space_group": "Immm", "property": "electric field gradients and quadrupole couplings", "method": {"name": "r²SCAN", "program": "dft", "known_error": "In our tests on 74 crystals, none a known magnet or with a U, 83 quadrupole couplings lay typically 10% from the measured ones, but small ones can be far off, and in four salts with nearly degenerate d orbitals Fe's Mössbauer splittings were mostly 1.6 to 3 times too large."}, "notes": ["The gradients are for atoms at rest. Vzz is the tensor's principal value of largest size. A coupling is the size of eQVzz/h, for the isotope's tabulated quadrupole moment Q (Stone, IAEA, INDC(NDS)-0833, 2021). A site's number counts its element's sites in the structure's order.", "The gradients are those of the magnetic state, whose order, uneven filling of the orbitals or slight distortion can give a site a gradient or an asymmetry that the structure's symmetry forbids. Where it makes a site's atoms differ, the largest is given. An NQR line leaves out the hyperfine field of that order, which would split it.", "The remaining notes are on the crystal's structure and ground state.", "r²SCAN can give a metal moments that are too large, or that the real one lacks, and can choose the wrong order."], "caution": "Some of these results are doubtful; see the notes after them.", "structure": {"cell": {"a": 4.32, "b": 8.155, "c": 13.247}, "sites": [["Zr", "4g", 0, 0.2481, 0], ["Zr", "8l", 0, 0.2504, 0.3322], ["Ti", "2b", 0, 0.5, 0.5], ["Al", "2c", 0.5, 0.5, 0], ["Al", "4i", 0, 0, 0.1631], ["Al", "4j", 0.5, 0, 0.3327]], "relaxed_in": "r²SCAN", "starting_structure": "a calculated one from the Alexandria database"}, "values": {"sites": {"Zr1": {"Vzz_1e21_V_per_m2": 3.82, "asymmetry": 0.29, "isotope": "91Zr", "quadrupole_coupling_size_MHz": 16.3, "highest_NQR_line_MHz": 4.8}, "Zr2": {"Vzz_1e21_V_per_m2": 3.15, "asymmetry": 0.21, "isotope": "91Zr", "quadrupole_coupling_size_MHz": 13.4, "highest_NQR_line_MHz": 3.99}, "Ti": {"Vzz_1e21_V_per_m2": -1.41, "asymmetry": 0.37, "isotope": "49Ti", "quadrupole_coupling_size_MHz": 8.4, "highest_NQR_line_MHz": 1.77}, "Al1": {"Vzz_1e21_V_per_m2": -1.71, "asymmetry": 0.23, "Vzz_axis": "along b", "isotope": "27Al", "quadrupole_coupling_size_MHz": 6.07, "highest_NQR_line_MHz": 1.8}, "Al2": {"Vzz_1e21_V_per_m2": -1.13, "asymmetry": 0.29, "Vzz_axis": "along b", "isotope": "27Al", "quadrupole_coupling_size_MHz": 4.02, "highest_NQR_line_MHz": 1.19}, "Al3": {"Vzz_1e21_V_per_m2": -2.65, "asymmetry": 0.14, "Vzz_axis": "along b", "isotope": "27Al", "quadrupole_coupling_size_MHz": 9.41, "highest_NQR_line_MHz": 2.81}}}, "ground_state": {"method": "r²SCAN", "program": "dft", "energy_above_hull_meV_per_atom": 91, "magnetic_order": "antiferromagnetic"}, "notes_on_the_results": {"notes": ["By Löwdin's projections, Al1's p orbital along the axis of Vzz holds 0.89 electrons, and the two across it 0.75 each on average; Al2's p orbital along the axis of Vzz holds 0.86 electrons, and the two across it 0.82 each on average; Al3's p orbital along the axis of Vzz holds 0.91 electrons, and the two across it 0.73 each on average. These counts move charge from anions to cations, so they compare only between sites with like neighbours, and to about 0.03 electron. In our tests an imbalance of under 0.2 electron followed the gradient poorly.", "At Zr1, Zr2 and Ti, a coarser mesh of k-points may change the gradient by up to a quarter, or by 0.04 × 10²¹ V/m² where it is small."]}, "run_times": {"this_property": ["r²SCAN single point with electric field gradients, 2 runs (24 atoms, spin-polarised): 2.4 min (192 k-points) and 4.0 min (448 k-points) on 16 vCPUs (AMD EPYC).", "r²SCAN single point (24 atoms, 192 k-points, spin-polarised): 2.8 min on 16 vCPUs (AMD EPYC).", "Together these used 2.5 vCPU-hours."]}}